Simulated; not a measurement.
{"formula": "GaVO3", "space_group": "Pnma", "property": "relaxed structure and formation energy", "method": {"name": "r²SCAN+U (U = 1 eV on V)", "program": "dft", "known_error": "On oxides and halides with a U in our tests, it missed measured formation enthalpies by 0.03 eV per atom and volumes by 1% on average. Its competing phases and elements may have used any of our builds. Put on one zero, their energies agreed within 0.13 meV per atom in nine of ten, but about one magnetic run in fifty ended in another state."}, "notes": ["A learned potential took the relaxation's first steps, and DFT finished it. No distortion of lower symmetry was looked for, except any that an order of spins or orbitals brings, so the crystal may be unstable against one.", "The hull is built from a list of measured and predicted phases of these elements, in the same method. Most of those were relaxed by a learned potential and then loosely by DFT, which in a few left the potential's cell as it was.", "The energies of the metals with a U, and of O₂, F₂ and Cl₂, each have a shift that is fitted to measured formation enthalpies.", "A label such as O1 counts that element's sites, in the structure's order.", "The formation energy is relative to α-Ga, V's fitted energy and O₂'s fitted energy.", "The relaxed crystal is itself among the listed phases, one from the Materials Project.", "In our tests on oxides, the gap in r²SCAN with a U missed measured ones by 0.5 eV on average, and was about as often too wide as too narrow.", "r²SCAN+U can choose the wrong magnetic order, or give one to a crystal that really has none."], "caution": "Some of these results are doubtful; see the notes after them.", "values": {"formation_energy_eV_per_atom": -2.247, "energy_above_hull_meV_per_atom": 109, "band_gap_eV": 1.13, "gap_is_direct": false, "least_direct_gap_eV": 1.3, "density_g_per_cm3": 5.63, "volume_Å3_per_atom": 9.94, "magnetic_order": "ferromagnetic", "kind_of_order_is_decided_in_this_method": true, "net_moment_μB_per_formula_unit": 2.0, "dimensions_of_bonding": 3, "is_polar": false, "nearest_neighbours_Å": {"Ga–O": 1.87, "V–O": 1.94}, "neighbours": {"Ga": "4 O (2 at 1.87, 1 at 1.92 and 1 at 1.93 Å) [GaO₄, with angles of 94, 105 and 128°]", "V": "6 O (2 at 1.94, 2 at 2.02 and 2 at 2.14 Å) [VO₆ octahedron, uneven bonds, angles 83 to 97°]", "O1": "2 Ga at 1.92 and 1.93 Å (128° apart) and 2 V at 2.14 Å", "O2": "1 Ga at 1.87 Å and 2 V at 1.94 and 2.02 Å"}, "shortest_distances_of_other_pairs_Å": {"Ga–V": 3.12, "Ga–Ga": 3.46, "V–V": 3.58}, "lowest_mixture_of_other_formulas": [{"formula": "Ga2O3", "space_group": "C2/m", "share_of_atoms": 0.5, "formation_energy_eV_per_atom": -2.176, "structure_is_from": "the Materials Project"}, {"formula": "V2O3", "space_group": "C2/c", "share_of_atoms": 0.5, "formation_energy_eV_per_atom": -2.517, "structure_is_from": "the Materials Project"}], "energy_above_that_mixture_meV_per_atom": 99}, "structure": {"cell": {"a": 5.067, "b": 7.767, "c": 5.053}, "sites": [["Ga", "4c", 0.0117, 0.25, 0.4839], ["V", "4a", 0, 0, 0], ["O", "4c", 0.3758, 0.25, 0.3719], ["O", "8d", 0.1701, 0.5742, 0.3421]], "relaxed_in": "r²SCAN+U (U = 1 eV on V)", "before_relaxation": {"source": "a calculated one from the Alexandria database", "space_group": "Pnma", "cell": {"a": 5.14, "b": 7.897, "c": 5.139}, "sites": [["Ga", "4c", 0.0094, 0.25, 0.4835], ["V", "4a", 0, 0, 0], ["O", "4c", 0.3747, 0.25, 0.3726], ["O", "8d", 0.1695, 0.5747, 0.343]]}}, "notes_on_the_results": {"notes": ["Through its 4 O, Ga shares corners with 2 Ga (Ga–O–Ga 128°) and 8 V. Through its 6 O, V shares corners with 8 Ga and 6 V (V–O–V 130°).", "The crystal lies 109 meV per atom above another structure of this formula, one from our own calculations in space group C2/c. That structure has a formation energy of −2.356 eV per atom and 10.8 Å³ per atom, and is listed with 20 atoms in its primitive cell. On its own mesh of k-points, that structure's gap is 1.6 eV in r²SCAN+U (a full calculation may find another magnetic order, and a gap that differs by about 1 eV).", "Occupations of the d shells' natural orbitals, out of 1 for each spin, with U = 1 eV on V: V, majority 0.98, 0.97, 0.29, 0.21, 0.19 and minority 0.23, 0.18, 0.10, 0.06, 0.05.", "The electrons with a U may settle in several states, and this is the lowest that a search found in this cell.", "The band gap is indirect, from a point near k = (0, 0, 0.38) to Γ. Both edges of the gap belong to the majority spin. The least direct gap within one spin lies at a point near k = (0.2, 0, 0). Here k is in the reciprocal axes of the conventional cell."]}, "run_times": {"relaxation_and_ground_state": ["The learned potential PET-OMat, first guess at the structure, which DFT may not use (20 atoms): 9 s on 4 vCPUs (AMD EPYC).", "r²SCAN+U single point, 9 runs (20 atoms): from 10 s (75 k-points, light settings) to 23 s (75 k-points, spin-polarised) on 4 vCPUs (AMD EPYC), summing to 2.4 min.", "r²SCAN+U single point, 19 runs (spin-polarised): from 7 s (20 atoms, 75 k-points, light settings) to 34 s (40 atoms, 96 k-points) on 16 vCPUs (AMD EPYC), summing to 4.7 min.", "r²SCAN+U search for the lowest filling of the orbitals, 2 runs (20 atoms, 18 k-points, spin-polarised, light settings): 13 to 43 s each on 4 vCPUs (AMD EPYC).", "r²SCAN+U relaxation (20 atoms, 75 k-points, spin-polarised, 7 steps): 17 s on 16 vCPUs (Intel Xeon).", "r²SCAN+U single point with band energies, 2 runs (20 atoms, 192 k-points, spin-polarised): 16 s (bands at 19 k-points) and 22 s (bands at 88 k-points) on 16 vCPUs (AMD EPYC).", "Together these used 1.7 vCPU-hours."]}}